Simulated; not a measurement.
{"material": "amorphous SiO₂/largely crystalline HfO₂ with an oxide layer of 50% Ta and 50% Y", "family": "dipole layers between amorphous silica and largely crystalline hafnia", "design": {"dopant": "Y", "codopant": "Ta", "share": 50}, "added_cations_1e14_per_cm2": {"Ta": 3.63, "Y": 3.63}, "method": "Learned potentials made this structure. NEP89 quenched the two films, and PET-MAD relaxed them, and then, with every mass set to 25 u, melted the middle of the stack at 5000 K, held it at 3200 K for 4.5 ps, cooled it to 1400 K in 9 ps and then to 100 K, and relaxed it. r²SCAN at 500 eV (PAW, Γ point, dipole correction) then relaxed it for up to 12 steps, towards 0.12 eV/Å. Atoms tagged 0 stayed where the potentials put them, and those tagged 2 moved as one body. The undoped stacks' and crystalline oxides' values were calculated beforehand in the DFT code, with the same PAW files. A threshold shift is the vacuum step of a blank, which is the same stack with a layer of HfO₂, less this stack's.", "check_against_measurements": "This method missed its check: for six elements, differences between mean shifts were 0.32 V off, where 0.25 was allowed and predicting no change gives 0.44. That supports a large change's direction, and not its size. The other quantities are unchecked. Measured with Y alone, in other stacks: −0.14 V for 0.1 nm of its oxide, and −0.22 V for 0.7 nm (Zheng et al., IEEE Transactions on Electron Devices, 2022).", "limits": "There is no silicon channel, gate metal or fixed charge, and the layer was put at the interface by hand. The potentials have no explicit long-range electrostatics. PET-MAD's energies favour large dipoles more than r²SCAN's do, so it probably exaggerates differences between layers. The slab's free faces can set its gap. The melt's height is fixed by an assumed volume for each oxide, which the added thickness mostly repeats.", "note": "This is one small glass. Its step scatters from glass to glass by 0.6 to 1.2 V, depending on the layer, so only the mean of many is a prediction. A state's shares are as the DFT code divides it among the atoms, and another division would give other shares.", "zero_of_the_shifts": "The blank only adds HfO₂ to HfO₂, which should shift nothing, yet its vacuum step lies 0.26 ± 0.05 V from that of the stack with no layer, for an unknown cause. So the zero of these shifts is unsure by about that much, and those from the blank were mostly more negative than the measured ones. This layer's mean shift is negative from the blank and positive from the stack with no layer, so the calculation doesn't show which way it moves a threshold.", "threshold_shift_of_all_cells_V": {"mean": -0.255, "standard_error": 0.076, "cells": 125, "mean_from_the_stack_with_no_layer": 0.014}, "r2SCAN": {"vacuum_step_hafnia_less_silica_eV": -2.018, "slab_gap_eV": 3.749, "highest_filled_state_shares": {"O": 0.94, "Si": 0.04, "Hf": 0.0, "Y": 0.01, "Ta": 0.01}, "lowest_empty_state_shares": {"O": 0.4, "Si": 0.0, "Hf": 0.6, "Y": 0.0, "Ta": 0.0}, "threshold_shift_V": 1.05, "largest_force_left_eV_per_angstrom": 0.33, "dopants": {"Ta": {"effective_coordination_number": 5.07, "oxygen_bond_angstrom": 1.952, "share_of_its_oxygens_on_Si": 0.24, "share_of_its_oxygens_on_Hf": 0.48}, "Y": {"effective_coordination_number": 4.94, "oxygen_bond_angstrom": 2.25, "share_of_its_oxygens_on_Si": 0.32, "share_of_its_oxygens_on_Hf": 0.37}}, "Si_O_Si_bridges": 44, "oxygens_on_one_Si": 8, "O_O_bonds": 0}, "structure_from_the_learned_potentials": {"cell_angstrom": [10.5, 10.5, 30.0], "elements": "O O O Si O O Si O O Si Si Si O O Si Si O Si O Si O Si Si Si O O Si O Si O O O Si Si O O Si O O Si O O Si O O O O O O O O O O Si O Si Si O O Si O O O O O O O O Si O O O O Hf Hf O O O O O O O O Hf Hf O O Hf O O O Hf O O O O Hf Hf O O O O Hf O Hf O O O Hf O Hf Hf O O O O O Hf Hf Hf O O O Hf Hf O O Hf O Hf O O O Hf O Hf O O O O Hf O Hf O Y Ta O O O O Ta Y Y O O O O O O Ta O O Y O O O Ta O", "tags": "011011110011110001000010000011011101011110111101000011001110011110001010212112212221211212111111112222111222212212111221122122111222221121122211111111111111111111111111", "positions_angstrom": [[9.99, 1.163, 5.696], [6.743, 0.934, 11.302], [2.23, 8.589, 13.771], [6.334, 0.602, 7.486], [10.338, 8.291, 9.651], [7.517, 4.51, 13.442], [8.338, 3.736, 12.312], [10.307, 7.828, 14.479], [8.33, 4.993, 8.189], [7.31, 4.896, 9.453], [0.141, 1.741, 9.59], [4.758, 8.891, 10.225], [8.58, 9.722, 10.896], [0.406, 2.905, 10.63], [10.016, 8.405, 8.077], [2.273, 7.023, 7.306], [2.165, 5.665, 6.408], [7.075, 7.356, 11.396], [5.89, 4.426, 8.772], [10.462, 2.546, 6.486], [2.137, 4.033, 8.478], [7.879, 7.685, 6.263], [3.465, 3.719, 11.797], [8.198, 4.75, 6.572], [9.816, 9.944, 7.576], [5.176, 10.099, 6.934], [4.969, 8.501, 7.156], [7.59, 0.715, 6.468], [7.13, 1.085, 12.901], [6.847, 6.248, 10.243], [8.616, 7.689, 7.701], [3.475, 2.254, 11.037], [0.65, 4.154, 11.591], [9.644, 8.567, 11.081], [2.608, 6.528, 8.831], [7.873, 3.961, 10.707], [9.007, 10.452, 6.251], [1.967, 3.87, 12.49], [3.529, 4.8, 10.573], [7.816, 0.428, 10.199], [2.703, 0.065, 12.18], [3.49, 7.952, 6.712], [3.383, 9.211, 12.772], [8.7, 7.355, 11.569], [9.092, 1.339, 9.84], [7.317, 10.047, 13.596], [8.546, 9.016, 5.499], [9.841, 4.369, 12.469], [6.987, 0.029, 8.851], [0.841, 7.789, 7.356], [8.214, 6.169, 5.729], [1.482, 3.083, 6.125], [6.235, 8.664, 10.882], [0.639, 9.014, 13.733], [6.249, 7.796, 6.418], [5.566, 3.624, 7.374], [2.305, 5.184, 9.626], [6.547, 7.226, 12.958], [1.473, 0.775, 9.865], [2.477, 4.132, 6.893], [10.492, 2.224, 8.068], [6.027, 1.77, 13.814], [4.064, 10.368, 9.968], [3.796, 8.306, 11.46], [4.586, 4.124, 12.815], [5.664, 2.043, 7.686], [4.088, 3.887, 6.745], [4.992, 8.235, 8.745], [2.903, 0.78, 10.721], [6.736, 4.058, 6.325], [0.979, 5.376, 10.554], [9.41, 3.754, 6.142], [3.564, 0.334, 22.487], [8.694, 0.288, 20.364], [2.151, 5.59, 22.972], [2.578, 3.895, 19.06], [2.403, 9.08, 20.829], [8.772, 2.092, 24.451], [8.774, 9.088, 24.452], [2.469, 5.632, 20.858], [1.036, 0.341, 22.686], [6.287, 3.842, 22.687], [0.714, 9.091, 24.498], [6.481, 5.726, 18.55], [10.068, 0.34, 24.079], [0.024, 3.974, 18.639], [3.293, 5.374, 16.908], [2.152, 9.09, 22.972], [5.157, 3.994, 18.626], [8.773, 5.592, 24.454], [10.245, 2.624, 15.682], [9.057, 3.758, 20.304], [7.605, 2.119, 20.815], [7.292, 0.294, 18.735], [7.709, 5.531, 20.616], [2.556, 0.324, 18.891], [3.934, 7.576, 20.366], [6.334, 2.131, 18.92], [8.815, 7.335, 22.494], [3.522, 9.088, 24.445], [8.816, 0.336, 22.496], [0.714, 2.091, 24.5], [1.219, 9.185, 18.849], [4.941, 9.265, 20.163], [1.165, 5.63, 19.294], [6.288, 0.343, 22.686], [3.562, 3.838, 22.488], [1.034, 3.84, 22.684], [4.815, 7.34, 24.073], [10.235, 5.455, 20.685], [7.404, 9.091, 22.979], [2.15, 2.091, 22.971], [7.843, 8.988, 20.881], [5.962, 2.091, 24.5], [5.006, 5.826, 20.294], [7.849, 3.548, 18.636], [10.068, 1.942, 20.126], [4.815, 0.339, 24.072], [10.068, 3.84, 24.078], [1.305, 2.115, 19.031], [2.335, 2.043, 20.844], [1.037, 7.34, 22.686], [6.289, 7.342, 22.688], [3.982, 4.063, 20.452], [4.815, 3.84, 24.073], [5.962, 5.59, 24.501], [7.863, 7.244, 18.684], [7.077, 8.903, 17.595], [2.68, 7.454, 18.794], [7.402, 2.092, 22.978], [3.52, 2.088, 24.442], [3.522, 5.592, 24.443], [0.715, 5.589, 24.498], [10.068, 7.34, 24.078], [0.505, 0.602, 17.663], [8.968, 7.249, 20.374], [3.564, 7.336, 22.487], [4.913, 2.084, 20.362], [10.287, 9.708, 20.077], [8.813, 3.839, 22.496], [7.403, 5.591, 22.98], [5.962, 9.093, 24.5], [3.756, 0.337, 20.458], [9.961, 6.088, 16.784], [5.71, 4.968, 14.357], [3.748, 3.554, 17.163], [2.621, 0.915, 15.232], [4.661, 9.52, 13.744], [9.104, 9.169, 17.439], [1.201, 8.416, 16.843], [9.921, 7.865, 16.324], [4.762, 1.001, 15.287], [9.035, 4.159, 16.709], [5.451, 7.423, 17.998], [0.229, 9.011, 12.179], [0.253, 10.331, 14.626], [4.985, 1.76, 17.486], [4.496, 3.381, 15.515], [2.104, 2.571, 17.09], [6.347, 8.524, 14.426], [0.139, 7.373, 19.18], [6.978, 5.11, 16.724], [3.638, 7.456, 16.654], [7.742, 8.007, 15.729], [5.788, 9.611, 16.17], [8.401, 2.135, 12.741], [0.902, 1.175, 15.878], [5.094, 7.134, 15.069]]}, "structure_after_r2SCAN": {"cell_angstrom": [10.5, 10.5, 30.0], "elements": "O O O Si O O Si O O Si Si Si O O Si Si O Si O Si O Si Si Si O O Si O Si O O O Si Si O O Si O O Si O O Si O O O O O O O O O O Si O Si Si O O Si O O O O O O O O Si O O O O Hf Hf O O O O O O O O Hf Hf O O Hf O O O Hf O O O O Hf Hf O O O O Hf O Hf O O O Hf O Hf Hf O O O O O Hf Hf Hf O O O Hf Hf O O Hf O Hf O O O Hf O Hf O O O O Hf O Hf O Y Ta O O O O Ta Y Y O O O O O O Ta O O Y O O O Ta O", "tags": "011011110011110001000010000011011101011110111101000011001110011110001010212112212221211212111111112222111222212212111221122122111222221121122211111111111111111111111111", "positions_angstrom": [[9.99, 1.163, 5.696], [6.732, 0.948, 11.269], [2.149, 8.516, 13.753], [6.334, 0.602, 7.486], [10.334, 8.236, 9.63], [7.68, 4.41, 13.572], [8.422, 3.698, 12.292], [10.08, 7.77, 14.402], [8.33, 4.993, 8.189], [7.31, 4.896, 9.453], [0.119, 1.72, 9.573], [4.696, 8.856, 10.206], [8.604, 9.723, 10.872], [0.46, 2.817, 10.676], [10.016, 8.405, 8.077], [2.273, 7.023, 7.306], [2.165, 5.665, 6.408], [7.025, 7.344, 11.323], [5.89, 4.426, 8.772], [10.462, 2.546, 6.486], [2.137, 4.033, 8.478], [7.879, 7.685, 6.263], [3.552, 3.622, 11.63], [8.198, 4.75, 6.572], [9.816, 9.944, 7.576], [5.176, 10.099, 6.934], [4.969, 8.501, 7.156], [7.59, 0.715, 6.468], [7.181, 1.062, 12.849], [6.791, 6.261, 10.166], [8.616, 7.689, 7.701], [3.399, 2.179, 10.871], [0.744, 4.088, 11.599], [9.612, 8.51, 11.031], [2.608, 6.528, 8.831], [7.896, 4.028, 10.748], [9.007, 10.452, 6.251], [2.112, 3.841, 12.449], [3.561, 4.796, 10.506], [7.815, 0.428, 10.182], [2.537, -0.005, 12.058], [3.49, 7.952, 6.712], [3.237, 9.166, 12.655], [8.638, 7.33, 11.508], [9.065, 1.368, 9.831], [7.268, 9.979, 13.432], [8.546, 9.016, 5.499], [9.933, 4.31, 12.487], [6.987, 0.029, 8.851], [0.841, 7.789, 7.356], [8.214, 6.169, 5.729], [1.482, 3.083, 6.125], [6.165, 8.668, 10.902], [0.496, 8.877, 13.672], [6.249, 7.796, 6.418], [5.566, 3.624, 7.374], [2.308, 5.181, 9.607], [6.488, 7.083, 12.854], [1.396, 0.683, 9.761], [2.477, 4.132, 6.893], [10.492, 2.224, 8.068], [6.204, 1.753, 13.881], [4.007, 10.316, 9.924], [3.682, 8.228, 11.379], [4.867, 3.857, 12.46], [5.664, 2.043, 7.686], [4.088, 3.887, 6.745], [4.992, 8.235, 8.745], [2.808, 0.706, 10.614], [6.736, 4.058, 6.325], [0.997, 5.32, 10.559], [9.41, 3.754, 6.142], [3.428, 0.399, 21.796], [8.589, 0.334, 19.658], [2.016, 5.656, 22.281], [2.384, 3.962, 18.442], [2.372, 9.154, 20.152], [8.637, 2.157, 23.76], [8.639, 9.153, 23.761], [2.296, 5.708, 20.172], [0.901, 0.406, 21.995], [6.152, 3.908, 21.996], [0.579, 9.157, 23.807], [6.282, 5.713, 17.994], [9.932, 0.406, 23.388], [-0.094, 3.959, 18.174], [2.854, 5.45, 16.305], [2.017, 9.156, 22.281], [4.904, 4.09, 17.983], [8.638, 5.658, 23.763], [10.032, 2.615, 15.13], [8.901, 3.838, 19.637], [7.471, 2.201, 20.148], [7.048, 0.479, 18.179], [7.56, 5.605, 20.024], [2.412, 0.387, 18.25], [3.862, 7.612, 19.576], [6.154, 2.273, 18.328], [8.68, 7.4, 21.803], [3.387, 9.154, 23.754], [8.68, 0.402, 21.804], [0.578, 2.157, 23.808], [1.08, 9.289, 18.334], [4.858, 9.37, 19.265], [0.991, 5.677, 18.595], [6.153, 0.408, 21.995], [3.427, 3.903, 21.797], [0.899, 3.906, 21.993], [4.68, 7.406, 23.382], [10.073, 5.615, 20.004], [7.268, 9.157, 22.288], [2.015, 2.157, 22.28], [7.59, 9.049, 20.121], [5.826, 2.156, 23.809], [4.879, 5.825, 19.77], [7.63, 3.723, 18.004], [9.909, 1.952, 19.571], [4.68, 0.405, 23.381], [9.932, 3.906, 23.387], [1.109, 2.202, 18.454], [2.221, 2.114, 20.186], [0.902, 7.405, 21.994], [6.153, 7.408, 21.997], [3.79, 4.117, 19.815], [4.68, 3.906, 23.382], [5.827, 5.656, 23.81], [7.681, 7.196, 18.042], [6.71, 9.013, 17.445], [2.425, 7.501, 18.189], [7.267, 2.157, 22.287], [3.385, 2.154, 23.751], [3.387, 5.657, 23.752], [0.58, 5.655, 23.807], [9.932, 7.405, 23.386], [0.244, 0.674, 17.23], [8.819, 7.341, 19.704], [3.429, 7.402, 21.796], [4.788, 2.189, 19.802], [10.133, 9.567, 19.659], [8.677, 3.904, 21.804], [7.268, 5.657, 22.289], [5.827, 9.158, 23.808], [3.669, 0.416, 19.752], [9.665, 5.947, 16.375], [5.626, 5.1, 14.005], [3.453, 3.672, 16.575], [2.409, 0.872, 14.8], [4.554, 9.583, 13.509], [8.757, 9.302, 17.242], [0.915, 8.582, 16.388], [9.567, 7.809, 16.262], [4.553, 1.022, 14.945], [8.622, 4.223, 15.685], [5.093, 7.363, 17.649], [0.263, 8.8, 12.09], [0.024, 10.301, 14.278], [4.687, 1.816, 17.027], [4.261, 3.449, 14.979], [1.849, 2.635, 16.504], [6.219, 8.535, 14.247], [-0.136, 7.419, 18.312], [6.59, 5.153, 16.099], [3.203, 7.547, 16.023], [7.526, 7.996, 15.533], [5.573, 9.616, 15.895], [8.468, 2.089, 12.632], [0.684, 1.196, 15.417], [4.842, 7.184, 14.709]]}, "run_times": ["melt and quench of 2 cells with the learned potential PET-MAD, 64 runs (168 atoms): 2,266 to 6,217 s each on 4 vCPUs (AMD EPYC, Intel Xeon).", "r²SCAN relaxation, 128 runs (168 atoms): 132 to 744 s each on 16 vCPUs (AMD EPYC, Intel Xeon).", "HSE06 single point, 4 runs (168 atoms): 416 to 631 s each on 16 vCPUs (AMD EPYC)."]}